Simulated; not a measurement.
{"formula": "La2CuN", "space_group": "Cmcm", "property": "relaxed structure and formation energy", "method": {"name": "r²SCAN", "program": "dft", "known_error": "On compounds other than oxides and halides in our tests, it missed measured formation enthalpies by 0.06 eV per atom and volumes by 1.6% on average. Its competing phases and elements may have used any of our builds. Put on one zero, their energies agreed within 0.13 meV per atom in nine of ten, but about one magnetic run in fifty ended in another state."}, "notes": ["A learned potential took the relaxation's first steps, and DFT finished it. No distortion of lower symmetry was looked for, except any that an order of spins or orbitals brings, so the crystal may be unstable against one.", "The hull is built from a list of measured and predicted phases of these elements, in the same method. Most of those were relaxed by a learned potential and then loosely by DFT, which in a few left the potential's cell as it was.", "In our tests the cohesive energies of 22 transition metals missed by 0.4 eV per atom on average, and a compound carries its elements' errors in proportion.", "The states at the Fermi level are averaged over about 0.1 eV.", "A label such as La1 counts that element's sites, in the structure's order.", "The formation energy is relative to double hcp La, fcc Cu and N₂ molecules.", "Our list of phases has no other structure of this formula, so none was compared."], "values": {"formation_energy_eV_per_atom": -0.783, "energy_above_hull_meV_per_atom": 73, "cohesive_energy_eV_per_atom": 4.92, "band_gap_eV": 0.0, "states_at_fermi_level_per_eV_per_atom": 0.48, "unenhanced_sommerfeld_coefficient_mJ_per_K2_per_mol_of_atoms": 1.13, "density_g_per_cm3": 6.89, "volume_Å3_per_atom": 21.42, "magnetic_order": "none", "dimensions_of_bonding": 3, "is_polar": false, "nearest_neighbours_Å": {"La–N": 2.58, "Cu–Cu": 2.84}, "neighbours": {"La1": "2 N at 2.58 Å (92° apart), 6 Cu (2 at 2.94 and 4 at 3.35 Å) and 7 La (1 at 3.64, 2 at 3.72 and 4 at 3.73 Å)", "La2": "4 N (2 at 2.58 and 2 at 2.62 Å), 1 Cu at 3.03 Å and 11 La at 3.59 to 3.73 Å", "Cu": "2 Cu at 2.84 Å and 7 La (2 at 2.94, 1 at 3.03 and 4 at 3.35 Å)", "N": "6 La (4 at 2.58 and 2 at 2.62 Å) [NLa₆ octahedron]"}, "lowest_mixture_of_other_formulas": [{"formula": "La4N3", "space_group": "R-3m", "share_of_atoms": 0.5, "formation_energy_eV_per_atom": -1.336, "structure_is_from": "OQMD"}, {"formula": "LaCu2", "space_group": "P6/mmm", "share_of_atoms": 0.321, "formation_energy_eV_per_atom": -0.195, "structure_is_from": "the Materials Project"}, {"formula": "La3CuN", "space_group": "Pnma", "share_of_atoms": 0.179, "formation_energy_eV_per_atom": -0.701, "structure_is_by_analogy": true}], "energy_above_that_mixture_meV_per_atom": 73}, "structure": {"cell": {"a": 3.723, "b": 17.886, "c": 5.148}, "sites": [["La", "4c", 0, 0.0934, 0.25], ["La", "4c", 0, 0.2969, 0.25], ["Cu", "4c", 0, 0.4661, 0.25], ["N", "4c", 0, 0.6936, 0.25]], "relaxed_in": "r²SCAN", "before_relaxation": {"source": "a calculated one from the Open Quantum Materials Database", "space_group": "Cmcm", "cell": {"a": 3.687, "b": 17.992, "c": 5.136}, "sites": [["La", "4c", 0, 0.0947, 0.25], ["La", "4c", 0, 0.2958, 0.25], ["Cu", "4c", 0, 0.4648, 0.25], ["N", "4c", 0, 0.6926, 0.25]]}}, "notes_on_the_results": {"notes": ["Through its 2 N, La1 shares an edge with 1 La, and corners with 8 La (La–N–La 92 to 179°). Through its 4 N, La2 shares edges with 5 La, and corners with 10 La (La–N–La 90 to 179°). That count leaves out Cu.", "No lower state came from starting with parallel or opposed spins."]}, "run_times": {"relaxation_and_ground_state": ["The learned potential PET-MAD, first guess at the structure, which DFT may not use (8 atoms): 11 s on 4 vCPUs (AMD EPYC).", "r²SCAN single point, 10 runs (8 atoms): from 12 s (288 k-points, light settings) to 61 s (240 k-points, spin-polarised, light settings) on 4 vCPUs (Intel Xeon), summing to 5.4 min.", "r²SCAN single point, 3 runs (16 atoms, spin-polarised, light settings): from 12 s (120 k-points) to 35 s (144 k-points) on 16 vCPUs, summing to 74 s.", "r²SCAN relaxation (8 atoms, 240 k-points, 7 steps): 13 s on 16 vCPUs (Intel Xeon).", "r²SCAN single point with band energies (8 atoms, 288 k-points, bands at 237 k-points): 14 s on 16 vCPUs (Intel Xeon).", "Together these used 49 vCPU-minutes."]}}